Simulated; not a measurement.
{"title": "Ligand swap with a co-reactant, on α-cristobalite SiO₂(101) with 4.9 single silanols per nm²: first Ge(OEt)₄ binds at O–H and loses OEt as EtOH; and in this step Te(SiMe₃)₂ binds to the grafted group, whose OEt leaves with one SiMe₃", "sort": "ligand swap with a co-reactant", "process": "Steps of this sort occur in a co-reactant's half-cycle of atomic layer deposition. These molecules and this surface are one of many combinations that were calculated for comparison, and need not be a working process.", "equation": "O–Ge(OEt)₃* + Te(SiMe₃)₂ → O–Ge(OEt)₂(Te(SiMe₃))* + SiMe₃(OEt)", "notation": "A star marks what is bound to the surface. The atoms before a grafted atom count the surface's hydrogens that its ligands have taken, and it may be bonded to more. OEt is ethoxo and SiMe₃ is trimethylsilyl.", "surface": "α-cristobalite SiO₂(101) with 4.9 single silanols per nm², carrying the product of O–H* + Ge(OEt)₄ → O–Ge(OEt)₃* + EtOH. Its Ge atom is bonded to one O of the face's own", "molecules": ["Ge(OEt)₄, tetraethoxygermane", "Te(SiMe₃)₂, bis(trimethylsilyl)tellurium"], "series": [{"series": "on α-cristobalite SiO₂(101) with 4.9 single silanols per nm²: first GeL₄ binds at O–H and loses L as HL; and in this step Te(SiMe₃)₂ binds to the grafted group, whose L leaves with one SiMe₃", "what_changes": "the ligand L", "here": "OEt"}, {"series": "on α-cristobalite SiO₂(101) with 4.9 single silanols per nm²: first Ge(OEt)₄ binds at O–H and loses OEt as EtOH; and in this step a molecule binds to the grafted group, whose OEt leaves with one SiMe₃", "what_changes": "the molecule", "here": "Te(SiMe₃)₂"}], "method": {"slab": "The slab was cut from the bulk crystal, with two sheets of tetrahedra. Its lowest layers are held at the bulk's places, and their cut bonds are capped with H. Its top was annealed with the learned potential PET-MAD-S 1.6, and r²SCAN+rVV10 then chose among several forms. The cell has r²SCAN+rVV10's own lattice constants. For this record DFT relaxed all but the 40 held atoms of the slab's 136 (GeSi₃₂C₆H₃₀O₆₇), in a periodic cell of 12.86 by 12.86 Å at 99° (1.63 nm²) that is 30 Å high. Any DFT that went into making the slab beforehand, as for its lattice constants, was done in our DFT code, another plane-wave PAW code.", "dft": "Plane-wave PAW DFT in VASP 6.6.1, with a cutoff of 500 eV, the Γ point alone, Gaussian smearing of 0.01 eV and a dipole correction. Each gas is one molecule in a box, at the same cutoff. The PAW datasets are VASP's C_GW_new, Ge_d, H_GW, O_GW_new, Si and Te, whose projectors are applied in real space on slabs. Structures were converged on r²SCAN+rVV10's own forces, to 0.03 eV/Å unless a doubt says otherwise, by our optimiser, in which a learned potential only chooses the next point. Each energy is then a single point from a fresh start, with its total moment held at a whole number. Where a closed shell on a slab had orbitals that polarise easily, or a narrow gap, a start with opposed moments was tried too, and a triplet if that won, if the gap was narrow or, in r²SCAN+rVV10, if one atom had filled and empty levels close together. A molecule with a small gap was tried at other total moments. Other methods began from r²SCAN+rVV10's moments, and on a slab kept an open shell's total. The lowest state is given, and that search can miss a lower one. The values in HSE06-D3(BJ), rev-vdW-DF2 and RPBE are such single points on r²SCAN+rVV10's structures, and not those methods' own minima or saddles. RPBE has no dispersion term, so can put a state that dispersion binds, as it does a large adsorbed molecule, far too high. Short launches in RPBE start each run, seed its spins, and print the charges of r²SCAN+rVV10's orbitals, which they then hold still. Their energies and forces, of which VASP can warn, aren't used.", "search": "Paths were searched with the potential PET-MAD (PET-MAD-S 1.6, learned from r²SCAN without spin), with D3(BJ) added. From 3 choices of reacting atoms it relaxed 224 poses with the bonds half made, tried to climb from 32 of them to saddles, and drove the bonds from 20 other starts, and found 29 paths, repeats included. A second learned potential made 170 further searches for saddles and relaxed 200 poses of the adsorbed gas. 8 of the lowest paths were then tried in DFT. The record gives one that runs downhill from the gas if there is one, and otherwise the lowest, preferring those without side reactions. Each saddle has a negative curvature in DFT, and was followed down on both sides. A lower path, or another reaction altogether, may exist. Any barrier between the gas and the path's start wasn't searched for in DFT.", "clusters": "A value “on a cluster” is the slab's in HSE06-D3(BJ), plus the named method's less HSE06-D3(BJ)'s on C8H26GeO4Si2Te, which is cut from each structure around the reacting atoms, with H on its 3 cut bonds. A gas is its own cluster. Those runs are PySCF's, all-electron and scalar-relativistic (X2C), with density fitting and no counterpoise correction. The functionals are in x2c-TZVPPall with added diffuse functions, and the VV10 and rVV10 terms are evaluated on densities that were converged without them. Whatever the cluster leaves out, such as most of a molecule's binding by dispersion, stays the hybrid's. As a test of the cut, the change from r²SCAN+rVV10 to HSE06-D3(BJ) in the barrier differs by 0.07 eV between cluster and slab, or 5% of that value. In six other cases, ωB97M-V's values on a cluster lay a mean 0.07 eV (6%) from its values on the whole slab in our DFT code, mostly binding more, and 0.19 eV (25%) for one adsorption.", "zero_point_terms": "They are harmonic, from the vibrations of 12 atoms at and around the reacting bonds, with all the others held. Each is for r²SCAN+rVV10's own states, and needn't suit a method whose value is between others. None is given for a value whose free molecule isn't wholly among those atoms. DFT's are from central differences of 0.03 Å, which soften the turning of an X–H, so that a free H₂'s or HF's reads up to about 200i cm⁻¹. "}, "known_errors": ["This sort of step hasn't been checked against measurements. Where 17 of our saddles' energies from the gas were set against experiments, mostly for small molecules on silicon and metals, r²SCAN+rVV10 was off by 0.38 eV on average (70% of their mean size), and too low in 16. On the same structures the error was 0.30 eV (55%) in rev-vdW-DF2, 0.28 eV (51%) in RPBE. These checks, and any counts of repeated searches, are from calculations in our DFT code, another code. On our DFT code's structures for 81 cases, VASP's barriers and energies differed from that code's by a mean 0.016 eV in r²SCAN+rVV10 (1.4% of their mean size), by 0.009 eV or less in HSE06-D3(BJ) and RPBE (under 1%), and by 0.031 eV in rev-vdW-DF2 (3%). In the 38 quickest of 64 cases that were repeated whole, r²SCAN+rVV10's values differed by a median 0.013 eV (1%). But three of those searches ended with another path or site, and had values up to fourfold, or 1.5 eV, apart.", "In 97 random steps of this kind, searched with one potential, a second search with twice the tries found a path more than 0.1 eV lower, or one with no barrier, in 16, where barriers averaged 0.9 eV. Three slower ones hadn't ended, and neither search can find a mechanism that wasn't among its routes.", "In our DFT code, a finer k-mesh moved barriers and reaction energies by under 0.01 eV on average (under 1%), and by 0.17 eV at most.", "Energies are electronic ones, extrapolated to no smearing, with no zero-point, thermal or entropy terms and no spin–orbit coupling. They hold for this slab and coverage, and the slab's size wasn't varied for this case."], "reacting_bonds": {"site_and_mechanism": "through a ring of four atoms", "bonds_to_form": ["Ge112–Te137", "Si139–O131"], "bonds_to_break": ["Te137–Si139"], "bonds_free_to_break_or_stay": ["Ge112–O131"]}, "outcome": "One saddle was found on the path.", "values": [{"quantity": "barrier", "definition": "The energy of the saddle less that of the adsorbed complex. The path itself starts 0.26 eV above the latter, and no barrier between those two was calculated.", "eV": {"r²SCAN+rVV10": 1.34, "HSE06-D3(BJ)": 1.55, "rev-vdW-DF2": 1.19, "RPBE": 1.58, "ωB97M-V on a cluster": 1.57}, "agreement": "The slab's 3 methods with dispersion span 0.36 eV, or 27% of r²SCAN+rVV10's value.", "zero_point_term_to_add_eV": {"r²SCAN+rVV10": -0.02}}, {"quantity": "saddle's energy from the gas", "definition": "The energy of the saddle less that of the reactants apart. It's negative where the saddle lies below the gas's level.", "eV": {"r²SCAN+rVV10": 0.66, "HSE06-D3(BJ)": 0.76, "rev-vdW-DF2": 0.56, "RPBE": 2.12, "ωB97M-V on a cluster": 0.8}, "agreement": "The slab's 3 methods with dispersion agree on the sign, and span 0.20 eV, or 30% of r²SCAN+rVV10's value. RPBE, without dispersion, has the same sign as r²SCAN+rVV10."}, {"quantity": "reverse barrier", "definition": "The energy of the saddle less that of the path's end.", "eV": {"r²SCAN+rVV10": 2.06, "HSE06-D3(BJ)": 2.24, "rev-vdW-DF2": 1.94, "RPBE": 2.29, "ωB97M-V on a cluster": 2.3}, "agreement": "The slab's 3 methods with dispersion span 0.30 eV, or 15% of r²SCAN+rVV10's value.", "zero_point_term_to_add_eV": {"r²SCAN+rVV10": -0.03}}, {"quantity": "largest rise", "definition": "Each method's own largest rise from one state to a later one, between the reactants and the products, among the states that it calculated. In r²SCAN+rVV10 it's from the adsorbed complex to the saddle.", "eV": {"r²SCAN+rVV10": 1.34, "HSE06-D3(BJ)": 1.55, "rev-vdW-DF2": 1.19, "RPBE": 2.12, "ωB97M-V on a cluster": 1.57}, "agreement": "The slab's 3 methods with dispersion span 0.36 eV, or 27% of r²SCAN+rVV10's value.", "zero_point_term_to_add_eV": {"r²SCAN+rVV10": -0.02}}, {"quantity": "adsorption energy", "definition": "The energy of the adsorbed complex less that of the reactants apart. It's negative where the gas binds, before it reacts. Only places near the reacting sites were searched.", "eV": {"r²SCAN+rVV10": -0.69, "HSE06-D3(BJ)": -0.79, "rev-vdW-DF2": -0.63, "RPBE": 0.54, "ωB97M-V on a cluster": -0.77}, "agreement": "The slab's 3 methods with dispersion agree on the sign, and span 0.16 eV, or 23% of r²SCAN+rVV10's value. RPBE, without dispersion, has the opposite sign to r²SCAN+rVV10."}, {"quantity": "reaction energy", "definition": "The energy of the products apart less that of the reactants apart. It's negative where the step releases energy. The surface after was relaxed from this path's end, and may not be in its lowest form.", "eV": {"r²SCAN+rVV10": -0.8, "HSE06-D3(BJ)": -0.78, "rev-vdW-DF2": -0.8, "RPBE": -0.71, "ωB97M-V on a cluster": -0.84}, "agreement": "The slab's 3 methods with dispersion agree on the sign, and span 0.02 eV, or 3% of r²SCAN+rVV10's value. RPBE, without dispersion, has the same sign as r²SCAN+rVV10."}, {"quantity": "reaction energy to the lowest product found", "definition": "The same equation's energy, to the lowest product of a separate search over sites and conformers, which a learned potential proposed and DFT relaxed. No path to that product was calculated. This case's series take this value. Its route or site, before it relaxed: through a ring of four atoms. In it Ge112 is bonded to O104, O131, O123 and Te137; Te137 is bonded to Ge112 and Si152.", "eV": {"r²SCAN+rVV10": -0.93, "HSE06-D3(BJ)": -0.98, "rev-vdW-DF2": -0.92, "RPBE": -0.76}, "agreement": "The slab's 3 methods with dispersion agree on the sign, and span 0.06 eV, or 6% of r²SCAN+rVV10's value. RPBE, without dispersion, has the same sign as r²SCAN+rVV10."}, {"quantity": "reaction energy before anything leaves", "definition": "The energy of the path's end less that of the reactants apart.", "eV": {"r²SCAN+rVV10": -1.4, "HSE06-D3(BJ)": -1.47, "rev-vdW-DF2": -1.37, "RPBE": -0.16, "ωB97M-V on a cluster": -1.51}, "agreement": "The slab's 3 methods with dispersion agree on the sign, and span 0.10 eV, or 7% of r²SCAN+rVV10's value. RPBE, without dispersion, has the same sign as r²SCAN+rVV10."}, {"quantity": "desorption energy of what leaves", "definition": "The energy of the products apart less that of the path's end. It includes the surface's relaxation afterwards, and no barrier to it was searched for.", "eV": {"r²SCAN+rVV10": 0.6, "HSE06-D3(BJ)": 0.7, "rev-vdW-DF2": 0.57, "RPBE": -0.55, "ωB97M-V on a cluster": 0.67}, "agreement": "The slab's 3 methods with dispersion agree on the sign, and span 0.13 eV, or 22% of r²SCAN+rVV10's value. RPBE, without dispersion, has the opposite sign to r²SCAN+rVV10."}], "notes": ["No rate is given, since the barrier or the vibrations that were calculated don't support one.", "HSE06-D3(BJ)'s exact exchange is on VASP's coarser grid (PRECFOCK = Fast). "], "states": {"about": "All of these are r²SCAN+rVV10's, unless a key names another method. An atom's number is its place in the cell, and a bonded neighbour is any atom within about 1.3 times the sum of the covalent radii, which at a saddle can be a mere contact. Energies count from the surface before the step, with any arriving gas far away. An imaginary wavenumber is from DFT's curvature along a direction that the optimiser's model gave, so its size is roughly a lower limit. A slab's gap and edges are those of the whole thin slab at its k-points, surface states and underside included, so they aren't the material's own. Where a molecule has no bound empty level, its LUMO is a state of its box. The dipole is the whole cell's, and is positive where its positive end is on top. Bader's charges are from VASP's smooth valence density, in basins that critic2 found, and in tests lay up to 0.23 e from those of our DFT code (about 6% of Si's, and 10% of H's). ", "in_order": [{"state": "the surface before the step", "is": "a minimum", "lengths_Å": {"Ge112–O131": 1.75}, "bonded_neighbours_Å": {"Ge112": "O131 1.75, O104 1.76, O115 1.76, O123 1.76", "O131": "C130 1.44, Ge112 1.75"}, "bader_charges_e": {"Ge112": 2.45, "O131": -1.17}, "gap_eV": {"r²SCAN+rVV10": 5.97, "HSE06-D3(BJ)": 7.05}, "band_edges_from_the_vacuum_eV": {"r²SCAN+rVV10": {"highest_filled": -7.24, "lowest_empty": -1.27}, "HSE06-D3(BJ)": {"highest_filled": -8.11, "lowest_empty": -1.06}}, "dipole_e_Å": 0.3}, {"state": "the arriving gas", "is": "a molecule of Si₂C₆H₁₈Te", "lengths_Å": {"Te137–Si139": 2.52}, "bonded_neighbours_Å": {"Te137": "Si152 2.52, Si139 2.52", "Si139": "C141 1.87, C140 1.87, C138 1.87, Te137 2.52"}, "bader_charges_e": {"Te137": -0.88, "Si139": 2.47}, "homo_lumo_gap_eV": {"r²SCAN+rVV10": 4.7, "HSE06-D3(BJ)": 4.9}}, {"state": "the adsorbed complex", "is": "a minimum off the path, the lowest that was found with the gas whole, which may lie at another site", "energy_eV": -0.69, "lengths_Å": {"Te137–Si139": 2.53, "H162–H110": 1.99, "C154–H110": 2.52}, "bonded_neighbours_Å": {"H110": "O106 0.96", "Te137": "Si152 2.52, Si139 2.53", "Si139": "C138 1.87, C140 1.87, C141 1.87, Te137 2.53", "C154": "H161 1.09, H163 1.09, H162 1.10, Si152 1.87", "H162": "C154 1.10"}, "bader_charges_e": {"H110": 0.65, "Te137": -0.86, "Si139": 2.47, "C154": -0.69, "H162": -0.04, "sum over the atoms from the gas": 0.04}, "gap_eV": {"r²SCAN+rVV10": 3.8, "HSE06-D3(BJ)": 4.44}, "dipole_e_Å": 0.15}, {"state": "the path's start", "is": "a minimum", "energy_eV": -0.43, "lengths_Å": {"Ge112–Te137": 3.79, "Si139–O131": 3.78, "Te137–Si139": 2.52, "Ge112–O131": 1.75}}, {"state": "the saddle", "is": "a saddle", "energy_eV": 0.66, "lengths_Å": {"Ge112–Te137": 2.69, "Si139–O131": 2.11, "Te137–Si139": 2.77, "Ge112–O131": 1.97}, "angles_deg": {"Si139–Te137–Ge112": 81, "O131–Ge112–Te137": 75, "Te137–Si139–O131": 71, "Ge112–O131–Si139": 122}, "bonded_neighbours_Å": {"Ge112": "O115 1.79, O104 1.80, O123 1.83, O131 1.97, Te137 2.69", "O131": "C130 1.45, Ge112 1.97, Si139 2.11", "Te137": "Si152 2.56, Si139 2.77, Ge112 2.69", "Si139": "C141 1.87, C140 1.89, C138 1.90, O131 2.11, Te137 2.77"}, "bader_charges_e": {"Ge112": 2.18, "O131": -1.25, "Te137": -0.61, "Si139": 2.57}, "gap_eV": {"r²SCAN+rVV10": 3.73, "HSE06-D3(BJ)": 4.52}, "dipole_e_Å": 0.79}, {"state": "the path's end", "is": "a minimum", "energy_eV": -1.4, "lengths_Å": {"Ge112–Te137": 2.52, "Si139–O131": 1.65, "Te137–Si139": 4.41, "Ge112–O131": 4.36}, "bonded_neighbours_Å": {"Ge112": "O104 1.77, O115 1.78, O123 1.79, Te137 2.52", "O131": "C130 1.43, Si139 1.65", "Te137": "Ge112 2.52, Si152 2.56", "Si139": "O131 1.65, C138 1.86, C141 1.87, C140 1.87"}, "bader_charges_e": {"Ge112": 1.89, "O131": -1.4, "Te137": -0.42, "Si139": 2.9}, "gap_eV": {"r²SCAN+rVV10": 3.91, "HSE06-D3(BJ)": 4.63}, "dipole_e_Å": 0.73}, {"state": "the surface after the step", "is": "a minimum", "lengths_Å": {"Ge112–Te137": 2.52}, "bonded_neighbours_Å": {"Ge112": "O104 1.76, O115 1.78, O123 1.78, Te137 2.52", "Te137": "Ge112 2.52, Si152 2.55"}, "bader_charges_e": {"Ge112": 1.9, "Te137": -0.5}, "gap_eV": {"r²SCAN+rVV10": 4.0, "HSE06-D3(BJ)": 4.72}, "band_edges_from_the_vacuum_eV": {"r²SCAN+rVV10": {"highest_filled": -5.6, "lowest_empty": -1.6}, "HSE06-D3(BJ)": {"highest_filled": -6.03, "lowest_empty": -1.31}}, "dipole_e_Å": 0.84}, {"state": "the leaving gas", "is": "a molecule of SiC₅H₁₄O", "lengths_Å": {"Si139–O131": 1.65}, "bonded_neighbours_Å": {"O131": "C130 1.42, Si139 1.65", "Si139": "O131 1.65, C140 1.86, C141 1.87, C138 1.87"}, "bader_charges_e": {"O131": -1.39, "Si139": 2.91}, "homo_lumo_gap_eV": {"r²SCAN+rVV10": 6.19, "HSE06-D3(BJ)": 6.64}}]}, "structures": {"about": "Positions in Å of the reacting groups and the atoms that hold them, with the vacuum along +z. The slab is periodic in its plane, so two bonded atoms may be printed a cell apart. The minima and saddles are r²SCAN+rVV10's.", "the path's start": "O104 4.89 11.66 14.24; Ge112 3.96 12.06 15.69; O115 3.07 13.56 15.46; O123 2.72 10.82 15.85; C129 6.81 10.39 16.63; C130 6.51 11.86 16.76; O131 5.11 12.11 17.02; H132 6.48 9.84 17.52; H133 7.88 10.22 16.49; H134 6.29 9.97 15.75; H135 7.03 12.30 17.62; H136 6.83 12.40 15.86; Te137 2.13 12.46 18.98; C138 3.36 13.94 22.06; Si139 4.01 13.31 20.43; C140 5.01 14.64 19.58; C141 5.09 11.80 20.68; H142 2.72 14.82 21.93; H143 2.78 13.18 22.58; H144 4.19 14.24 22.71; H145 5.84 14.94 20.23; H146 4.42 15.53 19.35; H147 5.43 14.26 18.64; H148 5.39 11.39 19.71; H149 4.56 11.02 21.23; H150 5.99 12.07 21.23; C151 -0.54 14.30 20.57; Si152 0.55 14.43 19.05; C153 1.46 16.07 19.08; C154 -0.46 14.29 17.49; H155 0.05 14.34 21.48; H156 -1.09 13.36 20.57; H157 -1.26 15.13 20.59; H158 2.07 16.19 19.97; H159 2.10 16.19 18.20; H160 0.72 16.88 19.06; H161 -0.93 13.30 17.40; H162 -1.26 15.04 17.48; H163 0.16 14.44 16.60", "the saddle": "O104 4.94 11.71 14.32; Ge112 4.15 12.09 15.90; O115 3.24 13.60 15.63; O123 2.77 10.92 15.64; C129 7.57 10.97 15.74; C130 7.15 12.40 15.94; O131 5.91 12.51 16.69; H132 7.65 10.43 16.69; H133 8.55 10.94 15.25; H134 6.86 10.44 15.10; H135 7.90 12.94 16.53; H136 7.04 12.92 14.99; Te137 3.89 11.59 18.53; C138 5.45 13.97 20.29; Si139 6.10 13.26 18.65; C140 6.76 14.88 17.94; C141 7.44 12.06 19.16; H142 4.59 14.62 20.13; H143 5.16 13.18 20.99; H144 6.24 14.57 20.76; H145 7.58 15.17 18.61; H146 6.01 15.66 18.01; H147 7.15 14.87 16.92; H148 8.13 11.77 18.36; H149 7.02 11.15 19.59; H150 8.03 12.56 19.94; C151 0.91 11.70 20.37; Si152 1.60 12.67 18.93; C153 1.76 14.47 19.40; C154 0.55 12.46 17.41; H155 1.53 11.79 21.26; H156 0.82 10.64 20.12; H157 -0.09 12.07 20.61; H158 2.28 14.60 20.35; H159 2.27 15.06 18.64; H160 0.75 14.89 19.52; H161 0.48 11.42 17.10; H162 -0.46 12.82 17.64; H163 0.93 13.03 16.57", "the path's end": "O104 4.89 11.65 14.32; Ge112 3.92 11.95 15.77; O115 2.97 13.45 15.56; O123 2.58 10.77 15.77; C129 9.40 10.92 16.28; C130 8.65 12.04 15.60; O131 8.08 12.93 16.58; H132 10.23 11.31 16.88; H133 9.81 10.23 15.54; H134 8.74 10.36 16.94; H135 9.31 12.60 14.92; H136 7.82 11.65 15.01; Te137 5.25 11.84 17.90; C138 8.02 14.70 18.75; Si139 8.80 14.33 17.10; C140 8.39 15.72 15.92; C141 10.65 14.13 17.27; H142 6.94 14.81 18.66; H143 8.21 13.89 19.47; H144 8.42 15.62 19.17; H145 8.96 16.63 16.17; H146 7.33 15.95 16.00; H147 8.62 15.44 14.89; H148 11.09 13.72 16.36; H149 10.90 13.47 18.10; H150 11.12 15.10 17.46; C151 2.60 9.83 19.43; Si152 3.12 11.62 19.31; C153 3.66 12.25 20.98; C154 1.72 12.66 18.64; H155 3.42 9.21 19.81; H156 2.30 9.44 18.46; H157 1.75 9.74 20.11; H158 4.49 11.66 21.38; H159 3.98 13.29 20.93; H160 2.83 12.18 21.69; H161 1.40 12.33 17.65; H162 0.86 12.57 19.31; H163 1.98 13.72 18.57"}, "run_times": ["search for the lowest product with the learned potential PET-MAD and D3(BJ), 2 runs (145 to 163 atoms): 603 to 729 s each on 16 vCPUs (Intel Xeon).", "first guesses at the step's saddles with the learned potential PET-MAD and D3(BJ), 2 runs (145 to 163 atoms): 567 to 588 s each on 16 vCPUs (AMD EPYC, Intel Xeon).", "relaxations with a learned potential, and not DFT, 3 runs (136 to 163 atoms): 30 to 94 s each on one shared H100.", "checks of the proposed structures with the learned potential PET-MAD and D3(BJ), 3 runs (145 to 163 atoms): 76 to 724 s each on 8 vCPUs (AMD EPYC).", "search for the step's paths with the learned potential PET-MAD and D3(BJ) (163 atoms): 5,406 s on 16 vCPUs (Intel Xeon).", "searches for saddles and their ends with a learned potential, and not DFT, 3 runs (163 atoms): 32 to 194 s each on one shared H100.", "single points of a molecule or a capped cluster in HSE06-D3(BJ), ωB97M-V, r²SCAN+rVV10, in a triple-zeta basis, in PySCF, 4 runs (15 to 27 atoms): 75 to 229 s each on 8 vCPUs (AMD EPYC, Intel Xeon).", "single points of a molecule or a capped cluster in HSE06-D3(BJ), ωB97M-V, r²SCAN+rVV10, in a triple-zeta basis, in PySCF, 3 runs (42 atoms): 571 to 627 s each on 16 vCPUs (AMD EPYC, Intel Xeon)."]}